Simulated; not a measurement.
{"formula": "Cs2SbF5", "space_group": "Cmcm", "property": "band gap", "method": {"name": "HSE06, without phonons or spin–orbit coupling, but for the values that name the coupling", "program": "dft"}, "notes": ["HSE06's band edges were sought on its k-mesh, at points where the ground state's bands lie at or near their edges, and where its own levels pointed to a narrower gap. So a place that symmetry doesn't fix is usually taken from those bands, and is only rough.", "The change that spin–orbit coupling makes to the gap is from HSE06 made self-consistent with it.", "Coordinates of k are in the reciprocal axes of the conventional cell."], "structure": {"cell": {"a": 6.643, "b": 14.334, "c": 7.165}, "sites": [["Cs", "4c", 0, 0.0587, 0.25], ["Cs", "4c", 0, 0.7402, 0.25], ["Sb", "4c", 0, 0.411, 0.25], ["F", "4c", 0, 0.2737, 0.25], ["F", "16h", 0.223, 0.3847, 0.0509]], "relaxed_in": "r²SCAN", "starting_structure": "a calculated one from the Materials Project"}, "values": {"band_gap_eV": 6.17, "gap_type": "indirect", "valence_top_at": "Γ", "conduction_bottom_at": "near k = (0, 1, 0.21)", "least_direct_gap_eV": 6.23, "least_direct_gap_at": "near k = (0, 1, 0.21)", "band_gap_with_spin_orbit_eV": 6.14, "least_direct_gap_with_spin_orbit_eV": 6.21}, "ground_state": {"method": "r²SCAN", "program": "dft", "energy_above_hull_meV_per_atom": 0, "band_gap_eV": 5.39, "band_gap_with_spin_orbit_eV": 5.36, "magnetic_order": "none"}, "notes_on_the_results": {"on_the_method": {"known_error": "In our tests on 19 halides to which it gave over 6 eV, HSE06 was 2 eV narrower than the measured gap on average."}}, "run_times": {"this_property": ["HSE06 single point with band energies, 2 runs (16 atoms, 3×3×3 k-mesh): 11 s (bands at 1 k-point) and 15 s (bands at 6 k-points) on 16 vCPUs.", "HSE06+SOC single point with band energies (16 atoms, 3×3×3 k-mesh, bands at 1 k-point): 1.9 min on 32 vCPUs (Intel Xeon).", "Together these used 68 vCPU-minutes."]}}